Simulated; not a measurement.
{"formula": "Y2AlVO6", "space_group": "P2_1/c", "property": "band gap", "method": {"name": "HSE06, without phonons or spin–orbit coupling", "program": "dft", "known_error": "In our tests on seven magnetic oxides of Ti or V, HSE06's gap was 0.9 to 2.2 eV wider than the measured one."}, "notes": ["Whether the gap is direct is judged in the zone of the magnetic cell, which is twice as large as the crystal's primitive cell and folds its bands.", "Excitations within a partly filled d shell can absorb light far below this gap.", "The remaining notes are on the crystal's structure and ground state.", "r²SCAN+U can choose the wrong magnetic order, or give one to a crystal that really has none."], "caution": "The crystal's structure or ground state is in some doubt; see the notes after the results.", "values": {"band_gap_eV": 3.07, "gap_type": "indirect", "least_direct_gap_eV": 3.1, "sizes_of_the_largest_moments_within_atomic_spheres_μB": {"V": 1.5}}, "structure": {"cell": {"a": 5.244, "b": 5.482, "c": 9.107, "beta": 124.97}, "sites": [["Y", "4e", 0.2314, 0.0631, 0.749], ["Al", "2a", 0, 0, 0], ["V", "2d", 0.5, 0, 0.5], ["O", "4e", 0.1319, 0.211, 0.4459], ["O", "4e", 0.2475, 0.6963, 0.4502], ["O", "4e", 0.3438, 0.0309, 0.2441]], "relaxed_in": "r²SCAN+U (U = 1 eV on V)", "starting_structure": "a calculated one from the Alexandria database"}, "ground_state": {"method": "r²SCAN+U", "program": "dft", "energy_above_hull_meV_per_atom": 6, "band_gap_eV": 1.52, "magnetic_order": "antiferromagnetic", "kind_of_order_is_decided_in_this_method": false}, "notes_on_the_results": {"notes": ["The remaining notes are on the crystal's structure and ground state.", "The magnetic order is undecided, since the lowest states are too close to rank with confidence.", "The gap depends on the order: in r²SCAN+U and on the same k-points, another state, with a net moment of 2.0 μB per formula unit, has a gap that is 0.19 eV narrower."]}, "run_times": {"this_property": ["HSE06 single point with band energies (40 atoms, 16 k-points, bands at 6 k-points, spin-polarised): 3.8 min on 16 vCPUs (AMD EPYC)."]}}